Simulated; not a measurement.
{"formula": "C13H19F2NO5", "space_group": "P-1", "property": "Bader charges", "method": {"name": "r²SCAN+rVV10, with Bader's analysis of the density", "program": "our DFT code", "known_error": "In our tests on over 100 crystals, our DFT code's and VASP's mean charges of an element differed by 0.01 e in the median, and by about 0.3 e at most, in perchlorates, where our DFT code's match a calculation with all the electrons."}, "notes": ["Sites are numbered by element in the order of the structure's list, and are given only where an element's atoms differ by 0.05 e or more.", "A Bader charge is not an oxidation state: in a salt it's usually smaller, and in an alloy it also counts how the atoms share the space.", "Our own script averages the atoms' charges, and gives any maximum of the density on a bond between two like atoms of a non-metal or metalloid to those atoms.", "The remaining notes are on the crystal's structure and ground state.", "In a crystal of molecules, the gap in r²SCAN+rVV10 was typically 35 to 45% narrower than by G₀W₀ in our tests."], "values": {"mean_charges_e": {"C": 0.53, "H": 0.1, "O": -1.22, "N": -1.35, "F": -0.68}, "charges_of_unlike_sites_e": {"C1": -0.04, "C2": 0.07, "C3": -0.01, "C4": 0.0, "C5": 1.47, "C6": 0.37, "C7": -0.03, "C8": 0.02, "C9": 1.18, "C10": 0.05, "C11": 1.72, "C12": 1.58, "C13": 0.45, "H1": 0.03, "H2": 0.09, "H3": -0.01, "H4": 0.04, "H5": 0.01, "H6": 0.05, "H7": 0.03, "H8": 0.07, "H9": 0.05, "H10": 0.11, "H11": 0.02, "H12": 0.02, "H13": 0.5, "H14": 0.04, "H15": 0.08, "H16": 0.66, "H17": 0.03, "H18": 0.0, "H19": 0.17, "O1": -1.23, "O2": -1.23, "O3": -1.22, "O4": -1.14, "O5": -1.26}, "mean_basin_volumes_Å3": {"C": 7.8, "H": 6.1, "O": 16.6, "N": 14.6, "F": 14.7}}, "structure": {"cell": {"a": 5.677, "b": 9.784, "c": 12.951, "alpha": 91.79, "beta": 94.58, "gamma": 94.93}, "sites": [["C", "2i", 0.0101, 0.2388, 0.263], ["C", "2i", 0.0681, 0.7599, 0.6266], ["C", "2i", 0.1463, 0.2375, 0.4523], ["C", "2i", 0.201, 0.207, 0.99], ["C", "2i", 0.2044, 0.6377, 0.6002], ["C", "2i", 0.2099, 0.0983, 0.9057], ["C", "2i", 0.2425, 0.8869, 0.6147], ["C", "2i", 0.2312, 0.6769, 0.2694], ["C", "2i", 0.3444, 0.823, 0.287], ["C", "2i", 0.4071, 0.5761, 0.2465], ["C", "2i", 0.4539, 0.8897, 0.1933], ["C", "2i", 0.4463, 0.5424, 0.1401], ["C", "2i", 0.4703, 0.4807, 0.6735], ["H", "2i", 0.0921, 0.2383, 0.5311], ["H", "2i", 0.0344, 0.0642, 0.8695], ["H", "2i", 0.1408, 0.7757, 0.7957], ["H", "2i", 0.0842, 0.1662, 0.0467], ["H", "2i", 0.1179, 0.3329, 0.2476], ["H", "2i", 0.1169, 0.1526, 0.2522], ["H", "2i", 0.1303, 0.2992, 0.9593], ["H", "2i", 0.0892, 0.6759, 0.2074], ["H", "2i", 0.1565, 0.9793, 0.632], ["H", "2i", 0.153, 0.6532, 0.3419], ["H", "2i", 0.2338, 0.1442, 0.4392], ["H", "2i", 0.2743, 0.3262, 0.4459], ["H", "2i", 0.2783, 0.6006, 0.7576], ["H", "2i", 0.2969, 0.8911, 0.5358], ["H", "2i", 0.2989, 0.0111, 0.9344], ["H", "2i", 0.3491, 0.5706, -0.0021], ["H", "2i", 0.3755, 0.2339, 0.0303], ["H", "2i", 0.4015, 0.8854, 0.6681], ["H", "2i", 0.5033, 0.4549, 0.5942], ["O", "2i", 0.2351, 0.6023, 0.5116], ["O", "2i", 0.3084, 0.5988, 0.0699], ["O", "2i", 0.3548, 0.9718, 0.1418], ["O", "2i", 0.3384, 0.1558, 0.8207], ["O", "2i", 0.4015, 0.5351, 0.8845], ["N", "2i", 0.3094, 0.574, 0.6839], ["F", "2i", 0.1761, 0.9048, 0.3164], ["F", "2i", 0.4857, 0.1728, 0.632]], "relaxed_in": "r²SCAN+rVV10", "starting_structure": "a measured one from the Crystallography Open Database"}, "ground_state": {"method": "r²SCAN+rVV10", "program": "our DFT code", "energy_above_hull_meV_per_atom": 190, "magnetic_order": "none"}, "notes_on_the_results": {"notes": ["The basins leave out 3% of the cell, where the density is under 0.001 electrons per bohr³.", "The remaining notes are on the crystal's structure and ground state.", "Its volume ends 7% smaller than in the measured structure from which it began. The calculation leaves out thermal and zero-point expansion."]}, "run_times": {"this_property": ["Our DFT code, r²SCAN+rVV10 single point with Bader charges (80 atoms, 60 k-points): 51 s on 16 vCPUs (AMD EPYC)."]}}